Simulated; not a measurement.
{"formula": "Ba2MnO3", "space_group": "C2/c", "property": "band gap and magnetic moments under pressure", "method": {"name": "r²SCAN+U (U = 1.7 eV on Mn), from cells of slightly less and more volume with the shape and atoms relaxed, at 0 K", "program": "dft", "known_error": "In our tests of r²SCAN on nine mostly stiff crystals without moments, the gap's dE/d ln V was on average 1.0 eV from the measured one and its dE/dP 7 meV per GPa, though a soft crystal's error per GPa can be many times that, and those tests say nothing of a magnet's slopes."}, "notes": ["The remaining notes are on the crystal's structure and ground state.", "A measured crystal that otherwise matches it is reported with a distortion to a lower symmetry, which the calculated one lacks.", "In our tests on oxides of divalent Mn or Ni, the gap in r²SCAN with a U was mostly too narrow, by up to 1.8 eV.", "r²SCAN+U can choose the wrong magnetic order, or give one to a crystal that really has none."], "caution": "Some of these results are doubtful; see the notes after them.", "values": {"gap_slope_with_pressure_meV_per_GPa": null, "gap_slope_with_log_volume_eV": null, "least_direct_gap_slope_with_log_volume_eV": null, "log_moment_slope_with_log_volume": 0.15, "hydrostatic_bulk_modulus_GPa": 71.6}, "structure": {"cell": {"a": 5.825, "b": 11.6, "c": 12.696, "beta": 93.76}, "sites": [["Ba", "8f", 0.2292, 0.2056, 0.3498], ["Ba", "8f", 0.2353, 0.1052, 0.9262], ["Mn", "8f", 0.2156, 0.4967, 0.8323], ["O", "4e", 0, 0.005, 0.25], ["O", "4e", 0, 0.3929, 0.25], ["O", "8f", 0.1842, 0.3268, 0.8683], ["O", "8f", 0.2276, 0.0979, 0.5357]], "relaxed_in": "r²SCAN+U (U = 1.7 eV on Mn)", "starting_structure": "a measured one from the Crystallography Open Database"}, "ground_state": {"method": "r²SCAN+U", "program": "dft", "energy_above_hull_meV_per_atom": 0, "band_gap_eV": 2.74, "magnetic_order": "antiferromagnetic"}, "notes_on_the_results": {"notes": ["With 2% less and more volume (steps of 0.02 in ln V), and the shape and atoms relaxed, in the same magnetic order, the pressure changes by +1.50 and −1.36 GPa, which is a bulk modulus of 71.6 GPa. Each 1% of volume changes a by 0.62%, b by 0.19% and c by 0.18%, and the angles too.", "The r²SCAN+U gap changes by −82 meV when squeezed and by −4 meV when stretched. Those make no single slope. The squeezed side alone gives a dE/d ln V of 4.09 eV and the stretched side −0.18, and neither counts as a result.", "The least direct gap changes by −50 meV when squeezed and by −36 meV when stretched. Those make no single slope. The squeezed side alone gives a dE/d ln V of 2.49 eV and the stretched side −1.80, and neither counts as a result.", "The integral of the spin density's size, which is 0.80 μB per atom, changes by −0.33% when squeezed and by +0.28% when stretched, so d ln m/d ln V is 0.15.", "The remaining notes are on the crystal's structure and ground state.", "The crystal's relaxation began in space group Cc with 24 atoms in the primitive cell, and ended within 0.03 Å of the higher symmetry of space group C2/c."]}, "run_times": {"this_property": ["r²SCAN+U relaxation in a fixed cell, 7 runs (24 atoms, 120 k-points, spin-polarised): from 90 s to 2.8 min (both of those: 3 steps) on 16 vCPUs (AMD EPYC), summing to 16 min.", "r²SCAN+U single point with band energies, 3 runs (24 atoms, 120 k-points, bands at 34 k-points, spin-polarised): 61 to 70 s each on 16 vCPUs (AMD EPYC), summing to 3.2 min.", "Together these used 5.0 vCPU-hours."]}}